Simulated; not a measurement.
{"formula": "FeMoF5", "space_group": "C2/c", "property": "band gap and magnetic moments under pressure", "method": {"name": "r²SCAN+U (U = 2.5 eV on Fe and 2.7 eV on Mo), from cells of slightly less and more volume with the shape and atoms relaxed, at 0 K", "program": "dft", "known_error": "In our tests of r²SCAN on nine mostly stiff crystals without moments, the gap's dE/d ln V was on average 1.0 eV from the measured one and its dE/dP 7 meV per GPa, though a soft crystal's error per GPa can be many times that, and those tests say nothing of a magnet's slopes."}, "notes": ["The remaining notes are on the crystal's structure and ground state.", "The gap in r²SCAN+U may be too narrow, but a U on Mo or W can also open a gap in a crystal that is really a metal.", "r²SCAN+U can choose the wrong magnetic order, or give one to a crystal that really has none."], "caution": "Some of these results are doubtful; see the notes after them.", "structure": {"cell": {"a": 8.738, "b": 6.626, "c": 7.745, "beta": 115.49}, "sites": [["Fe", "4e", 0, 0.4954, 0.25], ["Mo", "4a", 0, 0, 0], ["F", "4e", 0, 0.1063, 0.25], ["F", "8f", 0.0197, 0.3049, 0.9648], ["F", "8f", 0.2427, 0.4574, 0.36]], "relaxed_in": "r²SCAN+U (U = 2.5 eV on Fe and 2.7 eV on Mo)", "starting_structure": "a calculated one from the Alexandria database"}, "values": {"gap_slope_with_pressure_meV_per_GPa": null, "gap_slope_with_log_volume_eV": null, "least_direct_gap_slope_with_log_volume_eV": null, "log_moment_slope_with_log_volume": 0.04, "hydrostatic_bulk_modulus_GPa": 56.8}, "ground_state": {"method": "r²SCAN+U", "program": "dft", "energy_above_hull_meV_per_atom": 61, "band_gap_eV": 3.08, "magnetic_order": "ferrimagnetic"}, "notes_on_the_results": {"notes": ["With 2% less and more volume (steps of 0.02 in ln V), and the shape and atoms relaxed, in the same magnetic order, the pressure changes by +1.16 and −1.11 GPa, which is a bulk modulus of 56.8 GPa. Each 1% of volume changes a by 0.44%, b by 0.38% and c by 0.37%, and the angles too.", "The r²SCAN+U gap changes by −17 meV when squeezed and by +27 meV when stretched. Those make no single slope. The squeezed side alone gives a dE/d ln V of 0.85 eV and the stretched side 1.35, and neither counts as a result.", "The least direct gap changes by −14 meV when squeezed and by +24 meV when stretched. Those make no single slope. The squeezed side alone gives a dE/d ln V of 0.70 eV and the stretched side 1.20, and neither counts as a result.", "The integral of the spin density's size, which is 0.97 μB per atom, changes by −0.08% when squeezed and by +0.09% when stretched, so d ln m/d ln V is 0.04. The net moment doesn't change.", "Its elastic constants didn't settle whether the structure is mechanically stable, and these results are for it with its symmetry kept."]}, "run_times": {"this_property": ["r²SCAN+U relaxation in a fixed cell, 9 runs (14 atoms, 243 k-points, spin-polarised): from 15 s (2 steps) to 97 s (5 steps) on 16 vCPUs, summing to 6.1 min.", "r²SCAN+U single point with band energies, 3 runs (14 atoms, 243 k-points, spin-polarised): from 15 s (bands at 53 k-points) to 21 s (bands at 62 k-points) on 16 vCPUs (AMD EPYC), summing to 54 s.", "Together these used 1.9 vCPU-hours."]}}